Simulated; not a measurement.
{"formula": "Fe2Rh5Ir2", "space_group": "P-1", "property": "electric field gradients and quadrupole couplings", "method": {"name": "r²SCAN", "program": "dft", "known_error": "These runs use the DFT code's usual PAW data, as the ground state did."}, "notes": ["The gradients are for atoms at rest. Vzz is the tensor's principal value of largest size. A coupling is the size of eQVzz/h, for the isotope's tabulated quadrupole moment Q (Stone, IAEA, INDC(NDS)-0833, 2021). A site's number counts its element's sites in the structure's order.", "Spin–orbit coupling is left out, which can move the gradients at and beside Ir. In our tests it moved some heavy elements' by next to nothing, and Bi's in Bi₂Se₃ by over half.", "The gradients are those of the magnetic state, whose order, uneven filling of the orbitals or slight distortion can give a site a gradient or an asymmetry that the structure's symmetry forbids. Where it makes a site's atoms differ, the largest is given. An NQR line leaves out the hyperfine field of that order, which would split it.", "The remaining notes are on the crystal's structure and ground state.", "r²SCAN puts the magnetic metals Cr, Fe and Co too low in energy beside many of their compounds, so one that has been made can seem unstable, most of all where that element is among its competing phases.", "r²SCAN can give a metal moments that are too large, or that the real one lacks, and can choose the wrong order."], "caution": "Some of these results are doubtful; see the notes after them.", "structure": {"cell": {"a": 4.627, "b": 4.63, "c": 6.013, "alpha": 74.96, "beta": 82.37, "gamma": 80.77}, "sites": [["Fe", "2i", 0.3289, 0.6689, 0.3306], ["Rh", "1a", 0, 0, 0], ["Rh", "2i", 0.1156, 0.5538, 0.7704], ["Rh", "2i", 0.4448, 0.2225, 0.1141], ["Ir", "2i", 0.2268, 0.1119, 0.5558]], "relaxed_in": "r²SCAN", "starting_structure": "a calculated one from the Alexandria database"}, "values": {"sites": {"Fe": {"Vzz_1e21_V_per_m2": 1.24, "asymmetry": 0.33}, "Rh1": {"Vzz_1e21_V_per_m2": -2.7, "asymmetry": 0.69}, "Rh2": {"Vzz_1e21_V_per_m2": -1.45, "asymmetry": 0.83}, "Rh3": {"Vzz_1e21_V_per_m2": -1.87, "asymmetry": 0.43}, "Ir": {"Vzz_1e21_V_per_m2": 1.96, "asymmetry": 0.65, "Vzz_axis": "towards a neighbouring Rh", "isotope": "191Ir", "quadrupole_coupling_size_MHz": 38.7, "highest_NQR_line_MHz": 20.7}}}, "ground_state": {"method": "r²SCAN", "program": "dft", "energy_above_hull_meV_per_atom": 65, "magnetic_order": "antiferromagnetic"}, "notes_on_the_results": {"notes": ["By Löwdin's projections in the DFT code, Ir's d orbitals hold 7.93 electrons, and dxy + dx²−y² − (dxz + dyz)/2 − dz² is +0.05, with z along the axis of Vzz. These counts move charge from anions to cations, so they compare only between sites with like neighbours, and to about 0.03 electron. A positive imbalance makes Vzz more positive, but uneven p orbitals, which aren't counted, often outweigh it.", "The gradient at Ir is less sure than the known error says.", "At Fe, Rh1, Rh2 and Rh3, a coarser mesh of k-points may change the gradient by up to a quarter, or by 0.04 × 10²¹ V/m² where it is small.", "Where the asymmetry is near 1, Vzz's sign and axis say little."]}, "run_times": {"this_property": ["r²SCAN single point with electric field gradients (18 atoms, 840 k-points, spin-polarised): 5.1 min on 60 vCPUs (Intel Xeon).", "r²SCAN single point with electric field gradients on a coarser k-mesh as a check (18 atoms, 385 k-points, spin-polarised): 1.9 min on 16 vCPUs (Intel Xeon).", "r²SCAN single point (18 atoms, 432 k-points, spin-polarised): 2.5 min on 16 vCPUs (AMD EPYC).", "Together these used 6.3 vCPU-hours."]}}